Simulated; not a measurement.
{"formula": "Tb2O2Te", "space_group": "I4/mmm", "property": "elastic stiffness", "method": {"name": "r²SCAN, from the stresses under strains of about 1% with the atoms relaxed, at 0 K", "program": "our DFT code", "known_error": "In our tests of r²SCAN on semiconductors and insulators without moments, the bulk modulus was typically 6% from the measured one (167 crystals), and the shear modulus 4%, mostly too high (57)."}, "notes": ["The constants are the independent ones, in Voigt's notation, with x along a and y in the plane of a and b.", "The first three moduli are a polycrystal's, as Hill's means of Reuss's and Voigt's bounds, and they give the sound speeds and the Debye temperature. The hydrostatic bulk modulus is a single crystal's, in the limit of zero pressure. The minimum conductivity is Cahill's estimate of what vibrations alone would carry in the same solid fully disordered, at high temperature, and isn't the crystal's.", "An elastically stable crystal can still have unstable vibrations.", "With 4f held in the core, any softening from those electrons' order or their response to a strain is left out. In our tests on 19 such crystals of trivalent lanthanides, eight of them elements, the bulk modulus was typically 4% from the measured one.", "The values leave out spin–orbit coupling.", "The remaining notes are on the crystal's structure and ground state.", "Tb is calculated as trivalent, with its 4f electrons held in the core, so their moment and levels are left out. Its PAW file is pslibrary's, regenerated with an added f projector that was set by agreement with VASP.", "Tb's filled 4f level can really lie above the anions' bands, and narrow the gap greatly.", "The gap in r²SCAN is typically 20 to 30% too narrow, by our tests.", "The ground state's values with spin–orbit coupling are our DFT code's without it, plus the changes that VASP finds in r²SCAN, since our DFT code can't add it with our PAW files that hold 4f electrons in the core."], "structure": {"cell": {"a": 3.932, "c": 12.508}, "sites": [["Tb", "4e", 0, 0, 0.3377], ["O", "4d", 0, 0.5, 0.25], ["Te", "2a", 0, 0, 0]], "relaxed_in": "r²SCAN", "starting_structure": "a measured one from the Crystallography Open Database"}, "values": {"bulk_modulus_GPa": 87.4, "shear_modulus_GPa": 43.6, "young_modulus_GPa": 112, "poisson_ratio": 0.29, "elastically_stable": true, "elastic_constants_GPa": {"C11": 199, "C12": 46.7, "C13": 42.9, "C33": 136, "C44": 23.5, "C66": 65.2}, "density_g_per_cm3": 8.2, "hydrostatic_bulk_modulus_GPa": 85.9, "bulk_modulus_bounds_GPa": [85.9, 88.8], "shear_modulus_bounds_GPa": [38.0, 49.2], "universal_anisotropy_index": 1.5, "bulk_over_shear_modulus": 2.0, "young_moduli_along_x_y_z_GPa": [180, 180, 121], "linear_compressibilities_along_x_y_z_per_TPa": [3.13, 3.13, 5.38], "longitudinal_sound_speed_km_per_s": 4.21, "transverse_sound_speed_km_per_s": 2.31, "mean_sound_speed_km_per_s": 2.57, "debye_temperature_K": 285, "minimum_lattice_thermal_conductivity_W_per_m_K": 0.68}, "ground_state": {"method": "r²SCAN", "program": "our DFT code", "energy_above_hull_meV_per_atom": 0, "magnetic_order_without_4f_moments": "none"}, "run_times": {"this_property": ["Our DFT code, r²SCAN relaxation in a fixed cell for the elastic constants, 5 runs (5 atoms, 243 k-points): from 9 s (1 step) to 17 s (4 steps) on 4 vCPUs (AMD EPYC), summing to 69 s."]}}